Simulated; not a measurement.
{"formula": "LaNiAuAl2", "space_group": "P4/nmm", "property": "Mössbauer parameters", "of": {"nucleus": "197Au"}, "method": {"name": "r²SCAN", "program": "dft", "known_error": "Those of linear gold(I) were 11 to 38% too small, and those of square-planar gold(III) up to 1.9 mm/s off, most of all where the measured one is near zero."}, "notes": ["Spin–orbit coupling is left out, which can move the gradients at and beside Au. In our tests it moved some heavy elements' by next to nothing, and Bi's in Bi₂Se₃ by over half.", "The line was fitted to shifts from −1.47 to +2.45 mm/s, so one outside that range may be further off."], "structure": {"origin_choice": 2, "cell": {"a": 4.35, "c": 10.197}, "sites": [["La", "2c", 0.25, 0.25, 0.2338], ["Ni", "2a", 0.75, 0.25, 0], ["Au", "2c", 0.25, 0.25, 0.6407], ["Al", "2b", 0.75, 0.25, 0.5], ["Al", "2c", 0.25, 0.25, 0.8969]], "relaxed_in": "r²SCAN", "starting_structure": "a calculated one from the Open Quantum Materials Database"}, "values": {"sites": {"Au": {"isomer_shift_mm_per_s": null, "quadrupole_splitting_mm_per_s": 0.55, "Vzz_1e21_V_per_m2": 5.21, "asymmetry": 0, "Vzz_axis": "along c (towards a neighbouring Al)"}}}, "ground_state": {"method": "r²SCAN", "program": "dft", "energy_above_hull_meV_per_atom": 76, "magnetic_order": "none"}, "notes_on_the_results": {"notes": ["The parameters are for atoms at rest. Velocities are for the γ ray of 77.3 keV. The splitting has the sign of eQVzz, for the ground level's tabulated quadrupole moment Q of +547 mb (Stone, IAEA, INDC(NDS)-0833, 2021).", "At Au the isomer shift comes out as +5.65 mm/s.", "At Au, a coarser mesh of k-points changes the quadrupole splitting by 0.04 mm/s.", "By Löwdin's projections in the DFT code, Au's d orbitals hold 9.52 electrons, and dxy + dx²−y² − (dxz + dyz)/2 − dz² is −0.01, with z along the axis of Vzz. These counts move charge from anions to cations, so they compare only between sites with like neighbours, and to about 0.03 electron. A positive imbalance makes Vzz more positive, but uneven p orbitals, which aren't counted, often outweigh it.", "The isomer shift is against a source in Pt, from the density at the nucleus by a straight line that is fitted to the measured shifts of 12 sites. It misses those by nearly a fifth of their range, so the shift isn't given as a value."]}, "run_times": {"this_property": ["r²SCAN single point with electric field gradients (10 atoms, 2,048 k-points): 43 s on 4 vCPUs (Intel Xeon).", "r²SCAN single point with electric field gradients on a coarser k-mesh as a check (10 atoms, 968 k-points): 26 s on 4 vCPUs (Intel Xeon).", "r²SCAN single point (10 atoms, 486 k-points): 32 s on 4 vCPUs (AMD EPYC).", "Together these used 6.7 vCPU-minutes."]}}